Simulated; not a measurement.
{"formula": "LaNi3Al9", "space_group": "R32", "property": "surface energy and work function", "of": {"face": "(0 1 -1 2)", "termination": "half a plane of Al, with Al at 0.58 Å beneath it as cut"}, "method": {"name": "r²SCAN on a slab", "program": "dft", "known_error": "In our r²SCAN tests, work functions were 0.2 eV too low on average and up to 0.7 (37 faces of 16 crystals), and five elements' mean surface energies within 21% of measurement; compounds' are untested."}, "notes": ["The slab has no spin, so any moment that Ni would take up at the face is left out.", "The surface stress is rough: in our test on one face of a metal, it went from 0.8 to 1.9 N/m with the mesh and the thickness.", "The cut leaves half of one plane on each side, and a face that ends in a whole plane can have very different values.", "The cut breaks 21.5 Al–Al (2.58 to 2.87 Å), 13.4 Ni–Al (2.31 to 2.64 Å), 4.0 La–Al (3.04 to 3.16 Å) and 2.7 La–Ni (3.34 Å) bonds per nm², for the two new faces together.", "The slab is bare and stoichiometric. A learned potential (PET-OMat) chose its cut and starting positions, from which r²SCAN relaxed it. A reconstruction may have been missed, and no other thickness was tried."], "structure": {"cell": {"a": 7.328, "c": 27.677}, "sites": [["La", "6c", 0, 0, 0.1667], ["Ni", "18f", 0, 0.6613, 0.4169], ["Al", "6c", 0, 0, 0.0506], ["Al", "6c", 0, 0, 0.2828], ["Al", "6c", 0, 0, 0.3848], ["Al", "9d", 0.6658, 0, 0], ["Al", "9e", 0.797, 0, 0.5], ["Al", "18f", 0, 0.3257, 0.4287]], "relaxed_in": "r²SCAN", "starting_structure": "a guess, made by putting other elements into another crystal's structure, and relaxing or resizing it with learned potentials", "slab": {"atoms": 104, "thickness_A": 11.5, "surface_cell": {"a": 10.15, "b": 14.66, "gamma": 90.0}}}, "values": {"surface_energy_J_per_m2": 1.67, "work_function_eV": 4.41, "tensile_surface_stress_averaged_over_directions_N_per_m": 1.3, "outer_atoms_move_out_from_slab_middle_A": {"Al": {"least": -0.58, "greatest": 0.06}}}, "ground_state": {"method": "r²SCAN", "program": "dft", "energy_above_hull_meV_per_atom": 14, "magnetic_order": "none"}, "notes_on_the_results": {"notes": ["Another cut of this face gives 1.64 J/m², as the mean of its two sides.", "Another cut of this face gives 1.62 J/m², as the mean of its two sides."]}, "run_times": {"this_property": ["The learned potential PET-OMat, first guess at the structure, which DFT may not use (26 atoms): 7 s on 4 vCPUs (AMD EPYC).", "The learned potential PET-OMat, screening and relaxations of candidate slabs, 4 runs: from 1.9 min (at most 200 atoms, 2 faces) to 5.1 min (at most 112 atoms, 12 faces) on 16 vCPUs (AMD EPYC), summing to 12 min.", "r²SCAN relaxation in a fixed cell, 6 runs (cell with vacuum): from 70 s (52 atoms, 25 k-points, 5 steps) to 7.7 min (104 atoms, 10 k-points, 6 steps) on 16 vCPUs, summing to 21 min.", "r²SCAN single point, 12 runs: from 18 s (26 atoms, 8×8×8 k-mesh) to 8.4 min (104 atoms, 24 k-points, cell with vacuum) on 16 vCPUs, summing to 51 min.", "Together these used 22 vCPU-hours.", "These runs were for 6 cuts of its faces together."]}}